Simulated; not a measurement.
{"formula": "MgAl2O4", "space_group": "R3m", "property": "relaxed structure and formation energy", "method": {"name": "r²SCAN", "program": "dft", "known_error": "On oxides and halides in our tests, it missed measured formation enthalpies by 0.07 eV per atom and volumes by 1% on average. Its competing phases and elements may have used any of our builds. Put on one zero, their energies agreed within 0.13 meV per atom in nine of ten, but about one magnetic run in fifty ended in another state."}, "notes": ["A learned potential took the relaxation's first steps, and DFT finished it. No distortion of lower symmetry was looked for, except any that an order of spins or orbitals brings, so the crystal may be unstable against one.", "The hull is built from a list of measured and predicted phases of these elements, in the same method. Most of those were relaxed by a learned potential and then loosely by DFT, which in a few left the potential's cell as it was.", "A label such as Mg1 counts that element's sites, in the structure's order.", "The formation energy is relative to hcp Mg, fcc Al and O₂ molecules.", "The gap in r²SCAN is typically 20 to 30% too narrow, by our tests."], "structure": {"cell": {"a": 5.708, "c": 56.065}, "sites": [["Mg", "3a", 0, 0, 0], ["Mg", "3a", 0, 0, 0.0602], ["Mg", "3a", 0, 0, 0.1548], ["Mg", "3a", 0, 0, 0.2488], ["Mg", "3a", 0, 0, 0.3111], ["Mg", "3a", 0, 0, 0.4042], ["Mg", "3a", 0, 0, 0.5617], ["Mg", "3a", 0, 0, 0.8105], ["Al", "3a", 0, 0, 0.4993], ["Al", "3a", 0, 0, 0.6555], ["Al", "3a", 0, 0, 0.7501], ["Al", "3a", 0, 0, 0.9058], ["Al", "9b", 0.1622, 0.8378, 0.1135], ["Al", "9b", 0.1639, 0.8361, 0.3633], ["Al", "9b", 0.1642, 0.8358, 0.8638], ["Al", "9b", 0.1664, 0.8336, 0.6139], ["O", "3a", 0, 0, 0.0952], ["O", "3a", 0, 0, 0.2133], ["O", "3a", 0, 0, 0.3451], ["O", "3a", 0, 0, 0.4665], ["O", "3a", 0, 0, 0.5961], ["O", "3a", 0, 0, 0.7175], ["O", "3a", 0, 0, 0.846], ["O", "3a", 0, 0, 0.9646], ["O", "9b", 0.1459, 0.8541, 0.6772], ["O", "9b", 0.1489, 0.8511, 0.9272], ["O", "9b", 0.1599, 0.8401, 0.428], ["O", "9b", 0.1635, 0.8365, 0.178], ["O", "9b", 0.1794, 0.8206, 0.0478], ["O", "9b", 0.1805, 0.8195, 0.7985], ["O", "9b", 0.1848, 0.8152, 0.2998], ["O", "9b", 0.1856, 0.8144, 0.5502]], "relaxed_in": "r²SCAN", "before_relaxation": {"source": "a calculated one from the Materials Project", "space_group": "R3m", "cell": {"a": 5.768, "c": 56.684}, "sites": [["Mg", "3a", 0, 0, 0], ["Mg", "3a", 0, 0, 0.0605], ["Mg", "3a", 0, 0, 0.1548], ["Mg", "3a", 0, 0, 0.2488], ["Mg", "3a", 0, 0, 0.3112], ["Mg", "3a", 0, 0, 0.4046], ["Mg", "3a", 0, 0, 0.5616], ["Mg", "3a", 0, 0, 0.8105], ["Al", "3a", 0, 0, 0.4994], ["Al", "3a", 0, 0, 0.6554], ["Al", "3a", 0, 0, 0.7505], ["Al", "3a", 0, 0, 0.9058], ["Al", "9b", 0.1618, 0.8382, 0.1138], ["Al", "9b", 0.164, 0.836, 0.3634], ["Al", "9b", 0.164, 0.836, 0.8638], ["Al", "9b", 0.1664, 0.8336, 0.6138], ["O", "3a", 0, 0, 0.0953], ["O", "3a", 0, 0, 0.2133], ["O", "3a", 0, 0, 0.3452], ["O", "3a", 0, 0, 0.4666], ["O", "3a", 0, 0, 0.5961], ["O", "3a", 0, 0, 0.7178], ["O", "3a", 0, 0, 0.846], ["O", "3a", 0, 0, 0.9646], ["O", "9b", 0.1458, 0.8542, 0.6774], ["O", "9b", 0.1488, 0.8512, 0.9272], ["O", "9b", 0.1598, 0.8402, 0.4281], ["O", "9b", 0.1637, 0.8363, 0.1781], ["O", "9b", 0.1795, 0.8205, 0.0478], ["O", "9b", 0.1804, 0.8196, 0.7986], ["O", "9b", 0.185, 0.815, 0.2998], ["O", "9b", 0.1857, 0.8143, 0.5503]]}}, "values": {"formation_energy_eV_per_atom": -3.235, "energy_above_hull_meV_per_atom": 19, "cohesive_energy_eV_per_atom": 6.13, "band_gap_eV": 5.36, "gap_is_direct": true, "least_direct_gap_eV": 5.36, "density_g_per_cm3": 3.58, "volume_Å3_per_atom": 9.42, "magnetic_order": "none", "dimensions_of_bonding": 3, "is_polar": true, "nearest_neighbours_Å": {"Al–O": 1.81, "Mg–O": 1.9}, "neighbours": {"Mg1, Mg4 and Mg7": "4 O at 1.93 to 1.99 Å [MgO₄ tetrahedron]", "Mg2, Mg5 and Mg8": "4 O at 1.90 to 1.99 Å [MgO₄ tetrahedron]", "Mg3 and Mg6": "6 O at 1.99 to 2.07 Å [MgO₆ octahedron, angles 82 to 97°]", "Al1 and Al3": "4 O at 1.81 to 1.84 Å [AlO₄ tetrahedron]", "Al2, Al4, Al5, Al6, Al7 and Al8": "6 O at 1.86 to 2.04 Å [AlO₆ octahedron, angles 82 to 98°]", "O1, O2, O3, O5, O7, O8, O9, O10, O11, O12, O15 and O16": "3 Al at 1.81 to 1.97 Å and 1 Mg at 1.91 to 2.07 Å", "O4 and O6": "4 Al at 1.83 to 2.04 Å", "O13 and O14": "2 Al at 1.86 to 1.87 Å and 2 Mg at 1.90 to 2.00 Å"}, "shortest_distances_of_other_pairs_Å": {"Al–Al": 2.78, "Mg–Al": 2.81, "Mg–Mg": 3.35}, "lowest_mixture_of_other_formulas": [{"formula": "Mg3Al14O24", "space_group": "Cm", "share_of_atoms": 0.837, "formation_energy_eV_per_atom": -3.26, "structure_is_from": "the Materials Project"}, {"formula": "MgO", "space_group": "Fm-3m", "share_of_atoms": 0.163, "formation_energy_eV_per_atom": -2.973, "structure_is_from": "the Materials Project"}], "energy_above_that_mixture_meV_per_atom": -22}, "measured": ["Measured on MgAl2O4 (Fd-3m): cohesive energy 6.101 eV per atom.", "Measured on MgAl2O4 (spinel): density 3.56 g/cm³ (fused grain, 70.6% Al2O3, 28.8% MgO).", "Measured on MgAl2O4 (Fd-3m): density 3.58 g/cm³ (293 K).", "Measured on MgAl2O4 (spinel, Fd-3m): density 3.578 g/cm³ (298 K).", "Measured on MgAl2O4 (Fd-3m): formation enthalpy -2299.9 kJ/mol (298 K).", "Measured on MgAl2O4 (spinel, Fd-3m): formation enthalpy -2310.4 kJ/mol (298 K).", "Measured on MgAl2O4 (spinel, Fd-3m): formation enthalpy -549.5 kcal/mol, or -3.404 eV/atom (298.15 K, activity-corrected Al-Mg melt equilibrium).", "Measured on MgAl2O4 (Fd-3m): volume 9.87 Å³/atom (diffraction).", "Measured on MgAl2O4 (Fd-3m): volume 9.45 Å³/atom (diffraction)."], "notes_on_the_results": {"notes": ["Through its 4 to 6 O, each Mg shares edges with 0 to 6 Al, and corners with 0 to 3 Mg (Mg–O–Mg 118 to 119°) and 3 to 12 Al. Through its 4 to 6 O, each Al shares edges with 0 to 2 Mg and 0 to 6 Al, and corners with 3 to 6 Mg and 0 to 9 Al (Al–O–Al 123 to 125°).", "The crystal lies 19 meV per atom above another structure of this formula, a measured one (COD 9005807) in space group Fd-3m. That structure has a formation energy of −3.254 eV per atom and 9.4 Å³ per atom, and is listed with 14 atoms in its primitive cell. On its own mesh of k-points, that structure's gap is 6.2 eV in r²SCAN.", "No moments survive from a start with parallel spins.", "The band gap is direct, at Γ. The valence bands are as high at a point near k = (0, 0.12, 1.33), to within 0.01 eV. Here k is in the reciprocal axes of the conventional cell."]}, "run_times": {"relaxation_and_ground_state": ["The learned potential PET-MAD, first guess at the structure, which DFT may not use (56 atoms): 16 s on 4 vCPUs (AMD EPYC).", "r²SCAN single point, 2 runs (56 atoms): 12 s (16 k-points, spin-polarised) and 27 s (100 k-points) on 16 vCPUs.", "r²SCAN relaxation (56 atoms, 16 k-points, 4 steps): 10 s on 16 vCPUs (AMD EPYC).", "r²SCAN single point with band energies, 2 runs (56 atoms, 16 k-points): 16 s (bands at 19 k-points) and 25 s (bands at 35 k-points) on 16 vCPUs.", "Together these used 25 vCPU-minutes."]}}